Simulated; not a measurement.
{"formula": "CaGdNi2Al4", "space_group": "Amm2", "property": "orbital make-up of the electronic states", "method": {"name": "r²SCAN, with Löwdin's projections of the states", "program": "our DFT code", "known_error": "In our tests on 61 crystals, our DFT code and VASP agreed within 0.05 eV on a centre and 1 point on a share nine times in ten, but another choice of orbitals often changes a share by 10 to 60% of itself, and typically moves a centre by 0.1 eV, or by 0.3 for an early metal's d and 0.7 for a metal's p."}, "notes": ["Our DFT code projects the states on free atoms' orbitals, made orthogonal by Löwdin's method, and our own script averages over energy, so counts and shares are approximate.", "A shell's centre is the mean energy of the middle 80% of its filled states, over all its element's atoms, and its marks are the means around their 10% and 90% points. Its count includes its share of the bonds, so a formally empty shell has one too.", "r²SCAN puts Gd's filled 4f states about 3 eV too high, and its empty ones too low.", "Energies are from the Fermi level, and states are counted down to −12 eV, or −17 for Gd 5d and Al 3p. A shell may have gaps between its marks, so its centre is a mean and needn't be a level. Weight in a distant band can pull a mark far out, and the centre too.", "Densities of states are of both spins, and are converged to about 5%, except beside narrow peaks and in dips. Those at the Fermi level are averaged over about 0.1 eV, so beside a steep edge they take in its tail.", "The rest of the states lies in shells that aren't named, such as most elements' outer s, or in no orbital, as between the atoms. Most metals' empty p shells aren't projected on, so their neighbours' counts and shares take in part of that weight.", "The empty d shell of Ca is projected on for the shares, and not for the counts.", "The d shells of Ca and Gd are wide enough to take in part of the neighbours' states, so their weight in the filled states and at the Fermi level can be too high.", "These states are calculated without spin–orbit coupling, which would split Gd 4f.", "The remaining notes are on the crystal's structure and ground state.", "r²SCAN can choose the wrong magnetic order in a metal."], "structure": {"cell": {"a": 6.959, "b": 4.041, "c": 10.384}, "sites": [["Ca", "2a", 0, 0, 0], ["Gd", "2b", 0.5, 0, 0.1081], ["Ni", "2a", 0, 0, 0.271], ["Ni", "2b", 0.5, 0, 0.8359], ["Al", "4c", 0.1932, 0, 0.7224], ["Al", "4c", 0.3076, 0, 0.3866]], "relaxed_in": "r²SCAN", "starting_structure": "a calculated one from the Open Quantum Materials Database"}, "values": {"filled_shells": {"Gd 5d": {"electrons_per_atom": 2.3, "centre_eV": -2.16, "lower_mark_eV": -5.7, "upper_mark_eV": -0.3}, "Gd 4f": {"electrons_per_atom": 7.0, "centre_eV": -5.26, "lower_mark_eV": -5.3, "upper_mark_eV": -5.2}, "Ni 3d": {"electrons_per_atom": 8.9, "centre_eV": -2.12, "lower_mark_eV": -3.2, "upper_mark_eV": -1.2}, "Al 3p": {"electrons_per_atom": 2.4, "centre_eV": -2.79, "lower_mark_eV": -6.3, "upper_mark_eV": -0.5}}, "states_at_the_fermi_level_per_eV_per_atom": 0.48, "mean_states_per_eV_per_atom_in_ranges_from_the_fermi_level": {"−1.5 to 0 eV": 0.65, "−0.3 to 0 eV": 0.49, "0 to 0.3 eV": 0.44, "0 to 1.5 eV": 0.37}, "shares_at_the_fermi_level_percent": {"Al 3p": 40, "Gd 5d": 21, "Ni 3d": 17, "Ca 3d": 9, "Gd 4f": 1, "the rest": 13}, "states_at_the_fermi_level_per_eV_per_atom_of_its_element": {"Ca 3d": 0.35, "Gd 5d": 0.82, "Gd 4f": 0.028, "Ni 3d": 0.33, "Al 3p": 0.38}}, "ground_state": {"method": "r²SCAN", "program": "our DFT code", "energy_above_hull_meV_per_atom": 5, "magnetic_order": "ferromagnetic"}, "notes_on_the_results": {"notes": ["Within 1.5 eV of the Fermi level the density of states, per eV and atom and averaged over about 0.1 eV, is highest (0.90) at the lower end of that range. Within 1.5 eV of the Fermi level it is lowest (0.23) at +0.85 eV."]}, "run_times": {"this_property": ["Our DFT code, r²SCAN single point with density of states, 2 runs (8 atoms, 500 k-points, 2,890-point k-mesh for the density of states, spin-polarised): 2.1 to 2.4 min each on 16 vCPUs (Intel Xeon).", "Of these, the runs added for the analysis of the shells (methods run: r²SCAN) used 39 vCPU-minutes.", "Of these, the runs added for the analysis of the Fermi level (methods run: r²SCAN) used 33 vCPU-minutes.", "A calculation may also rest on runs that weren't added for it."]}}